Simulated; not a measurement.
{"formula": "CuVO3", "space_group": "R-3", "property": "point defect", "of": {"defect": "Cu on V's site"}, "method": {"name": "HSE06 supercell at one k-point, with the atoms held where r²SCAN left them after a search in PBEsol, and corrected for its size", "program": "VASP 6.6.1, with our DFT code for the band gap and the permittivities, and pydefect 0.10.1 for the correction", "known_error": "This sort of defect wasn't checked systematically, but donors' levels deeper than 0.1 eV were 0.3 eV from measured ones on average, and anion vacancies' 0.5 eV."}, "notes": ["Charges from +2 to −4 were calculated, in a supercell of 80 atoms whose images lie 9.9 Å apart. There, at one mean-value k-point, away from Γ, VASP relaxed 27 defect structures with PBEsol, and then, with r²SCAN, the best at each charge that the defect held. A relaxation stops, often at its first step in the second functional, once it is predicted to gain under 4 meV more in the first or 8 meV in the second, and that gain is counted. One that runs out of steps may have up to 50 meV left. The size correction (after Kumagai and Oba) uses a static permittivity of 17 to 46 by axis.", "VASP then ran HSE06 on six of the defect's structures and on the perfect cell, with the atoms held. Those are the states that were stable in r²SCAN or might become so, and the hybrid hasn't tested any other charge. The valence-band top is the perfect cell's highest level, moved by r²SCAN's step from its k-point to the true top, and the gap of 1.5 eV is HSE06's by our DFT code.", "The remaining notes are on the crystal's structure and ground state.", "r²SCAN puts Cu's and Ag's filled d levels too high, so such a compound's gap is typically 0.8 to 1.5 eV too narrow, and can close."], "caution": "Some of these results are doubtful; see the notes after them.", "structure": {"cell": {"a": 4.929, "c": 14.059}, "sites": [["Cu", "6c", 0, 0, 0.1415], ["V", "6c", 0, 0, 0.3552], ["O", "18f", 0.0078, 0.37, 0.9237]], "relaxed_in": "r²SCAN", "starting_structure": "a calculated one from the Materials Project"}, "values": {"stable_charges": null, "transition_levels": null}, "ground_state": {"method": "r²SCAN", "program": "our DFT code", "energy_above_hull_meV_per_atom": 0, "magnetic_order": "none"}, "notes_on_the_results": {"notes": ["Its levels in HSE06 aren't settled, since not every run finished soundly.", "Counting from the valence-band top, the study from r²SCAN's energies, in the same gap, has (0/−1) not settled; (−1/−2) at 0.14 eV; (−2/−3) at 0.99 eV; (−3/−4) at 1.24 eV.", "These further numbers aren't settled. HSE06 has only a state at a charge of −4, and so no level."]}, "run_times": {"this_property": ["Our DFT code, r²SCAN single point (10 atoms, 98 k-points): 5 s on 4 vCPUs (AMD EPYC).", "Our DFT code, HSE06 single point with band energies (10 atoms, 196 k-points, bands at 6 k-points): 85 s on 16 vCPUs (AMD EPYC).", "Our DFT code, r²SCAN single point with band energies (10 atoms, 200 k-points, bands at 4 k-points): 5 s on 4 vCPUs (AMD EPYC).", "Our DFT code, r²SCAN DFPT Γ-point phonons, permittivity and Born charges with their ground state (10 atoms, 432 k-points, further k-points of its own for the field's response): 3.4 min on 4 vCPUs (Intel Xeon Platinum 8259CL).", "pydefect, finite-size charge corrections, 30 runs: 2 to 4 s each on 4 vCPUs, summing to 83 s.", "Its runs, timed or not, include those on the perfect crystal, and the semilocal search for the defect's structures."]}}